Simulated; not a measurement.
{"formula": "PuIr4B4", "space_group": "P4_2/n", "property": "altermagnetism and spin splitting", "method": {"name": "r²SCAN", "program": "dft", "known_error": "Its classing of a given order agreed with a second analysis for all 137 antiferromagnets in our tests, so it is as sure as the calculated order and structure."}, "notes": ["These values belong to the calculated collinear order, which may well not be the real one, and another order would have others.", "The values leave out spin–orbit coupling.", "The remaining notes are on the crystal's structure and ground state.", "A partly filled 5f shell has several states in r²SCAN, and a calculation can end in one that is up to 0.1 eV per atom above the lowest, with another gap and another ranking of the magnetic orders. In our tests, r²SCAN's volumes for metals with moments on plutonium ran from 6% too small to 10% too large.", "The moments on plutonium are the spins alone, without the orbital moment, which opposes the spin and is usually as large or larger. The real moments on plutonium, and their order, may be quite different, and in many such metals they vanish. With five 5f electrons plutonium's real moment is about 1 μB at most, and with six it is zero, so a larger spin here doesn't mean a larger real moment.", "DFT can miss strong correlation in the 5f bands of plutonium, so the real states at the Fermi level may be quite different.", "r²SCAN can give a metal moments that are too large, or that the real one lacks, and can choose the wrong order."], "caution": "The crystal's structure or ground state is in some doubt; see the notes after the results.", "values": {"is_altermagnet": false, "largest_spin_moment_within_a_sphere_μB": 4.8}, "structure": {"origin_choice": 2, "cell": {"a": 7.656, "c": 3.947}, "sites": [["Pu", "2a", 0.25, 0.25, 0.25], ["Ir", "8g", 0.0904, 0.6404, 0.1416], ["B", "8g", 0.0267, 0.9067, 0.1415]], "relaxed_in": "r²SCAN", "starting_structure": "a calculated one from the Materials Project"}, "ground_state": {"method": "r²SCAN", "program": "dft", "energy_above_hull_meV_per_atom": 0, "magnetic_order": "antiferromagnetic"}, "notes_on_the_results": {"notes": ["In the calculated order, spins are parallel out to 3.95 Å, and opposed in half of the Pu–Pu pairs at 5.76 Å and in all at 7.66 Å. The real crystal's pattern can be another.", "It isn't an altermagnet, since a translation takes one spin's atoms to the other's, which makes the two spins' bands the same at every k-point. None of the orders that were searched is one.", "The remaining notes are on the crystal's structure and ground state.", "In its magnetic order, a distortion strains the crystal by up to 0.6% and shifts atoms by up to 0.06 Å, which is averaged out in the structure that is given.", "Spin–orbit coupling takes the ground state's density of states at the Fermi level from 0.28 to 0.37 per eV per atom."]}}